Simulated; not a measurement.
{"formula": "Na2YScTe4", "space_group": "P2/m", "property": "band gap", "method": {"name": "HSE06, without phonons or spin–orbit coupling, but for the values that name the coupling", "program": "dft", "known_error": "In our tests on 150 semiconductors to which it gave 1 to 4 eV, HSE06 missed the measured gap by 0.3 eV on average, and was up to about 1 eV too narrow in ionic ones."}, "notes": ["The change that spin–orbit coupling makes to the gap is from HSE06 made self-consistent with it.", "In our tests on 16 gaps under 4 eV, HSE06 with the coupling was 0.2 eV narrower than measured on average, and it can be 1 eV narrower in an ionic crystal."], "structure": {"cell": {"a": 7.464, "b": 4.309, "c": 7.822, "beta": 108.53}, "sites": [["Na", "1a", 0, 0, 0], ["Na", "1e", 0.5, 0.5, 0], ["Y", "1f", 0, 0.5, 0.5], ["Sc", "1g", 0.5, 0, 0.5], ["Te", "2m", 0.2542, 0, 0.7324], ["Te", "2n", 0.2679, 0.5, 0.2739]], "relaxed_in": "r²SCAN+rVV10", "starting_structure": "a calculated one from the Alexandria database"}, "values": {"band_gap_eV": 1.59, "gap_type": "direct", "valence_top_at": "Γ", "conduction_bottom_at": "Γ", "least_direct_gap_eV": 1.59, "band_gap_with_spin_orbit_eV": 1.28, "least_direct_gap_with_spin_orbit_eV": 1.28}, "ground_state": {"method": "r²SCAN+rVV10", "program": "dft", "energy_above_hull_meV_per_atom": 8, "band_gap_eV": 1.16, "band_gap_with_spin_orbit_eV": 0.87, "magnetic_order": "none"}, "run_times": {"this_property": ["HSE06 single point with band energies (8 atoms, 72 k-points, bands at 4 k-points): 18 s on 16 vCPUs (Intel Xeon).", "HSE06 single point (8 atoms, 16 k-points): 14 s on 16 vCPUs (Intel Xeon).", "HSE06+SOC single point (8 atoms, 16 k-points): 45 s on 16 vCPUs (Intel Xeon).", "Together these used 21 vCPU-minutes."]}}